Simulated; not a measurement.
{"formula": "BOF", "space_group": "Cm", "property": "Bader charges", "method": {"name": "r²SCAN+rVV10, with Bader's analysis of the density", "program": "our DFT code", "known_error": "In our tests on over 100 crystals, our DFT code's and VASP's mean charges of an element differed by 0.01 e in the median, and by about 0.3 e at most, in perchlorates, where our DFT code's match a calculation with all the electrons."}, "notes": ["A Bader charge is not an oxidation state: in a salt it's usually smaller, and in an alloy it also counts how the atoms share the space.", "Our own script averages the atoms' charges, and gives any maximum of the density on a bond between two like atoms of a non-metal or metalloid to those atoms.", "The remaining notes are on the crystal's structure and ground state.", "The gap in r²SCAN+rVV10 is typically 20 to 30% too narrow, by our tests."], "structure": {"cell": {"a": 7.909, "b": 2.399, "c": 3.489, "beta": 95.72}, "sites": [["B", "2a", 0, 0, 0], ["O", "2a", 0.435, 0, 0.8631], ["F", "2a", 0.1293, 0, 0.2742]], "relaxed_in": "r²SCAN+rVV10", "starting_structure": "a calculated one from the Alexandria database"}, "values": {"mean_charges_e": {"B": 2.46, "O": -1.61, "F": -0.85}, "mean_basin_volumes_Å3": {"B": 1.5, "O": 16.9, "F": 14.5}}, "ground_state": {"method": "r²SCAN+rVV10", "program": "our DFT code", "energy_above_hull_meV_per_atom": 81, "magnetic_order": "none"}, "notes_on_the_results": {"notes": ["The remaining notes are on the crystal's structure and ground state.", "The crystal lies 81 meV per atom above another structure of this formula, one from our own calculations in space group Pbca, whose strongest bonds, judged by their lengths, form layers."]}, "run_times": {"this_property": ["Our DFT code, r²SCAN+rVV10 single point with Bader charges (3 atoms, 1,200 k-points): 10 s on 4 vCPUs (AMD EPYC)."]}}